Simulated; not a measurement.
{"formula": "TiRhPdAu", "space_group": "Pmmm", "property": "relaxed structure and formation energy", "method": {"name": "r²SCAN", "program": "our DFT code", "known_error": "On alloys and other crystals with few anions or none in our tests, it missed measured formation enthalpies by 0.05 eV per atom and volumes by 1.5% on average. Its competing phases and elements may have used any of our builds. Put on one zero, their energies agreed within 0.13 meV per atom in nine of ten, but about one magnetic run in fifty ended in another state."}, "notes": ["A learned potential took the relaxation's first steps, and DFT finished it. No distortion of lower symmetry was looked for, except any that an order of spins or orbitals brings, so the crystal may be unstable against one.", "The values with spin–orbit coupling rest on a further run, with no atom moved. All the others leave it out. In our tests on six compounds, our DFT code and VASP differed by 0.01 eV per atom on average in the coupling's effect on the formation energy.", "The hull is built from a list of measured and predicted phases of these elements, in the same method. Most of those were relaxed by a learned potential and then loosely by DFT, which in a few left the potential's cell as it was.", "In our tests the cohesive energies of 22 transition metals missed by 0.4 eV per atom on average, and a compound carries its elements' errors in proportion.", "The states at the Fermi level are averaged over about 0.1 eV.", "The formation energy is relative to ω-Ti (lower in r²SCAN than its usual form), fcc Rh, fcc Pd (ferromagnetic in r²SCAN, unlike the real metal; the moments lower that metal by about 10 meV per Pd atom) and fcc Au.", "Our list of phases has no other structure of this formula, so none was compared."], "structure": {"cell": {"a": 3.756, "b": 3.906, "c": 4.109}, "sites": [["Ti", "1a", 0, 0, 0], ["Rh", "1f", 0.5, 0.5, 0], ["Pd", "1d", 0.5, 0, 0.5], ["Au", "1g", 0, 0.5, 0.5]], "relaxed_in": "r²SCAN", "before_relaxation": {"source": "a calculated one from the Alexandria database", "space_group": "Pmmm", "cell": {"a": 3.792, "b": 3.93, "c": 4.151}, "sites": [["Ti", "1a", 0, 0, 0], ["Rh", "1f", 0.5, 0.5, 0], ["Pd", "1d", 0.5, 0, 0.5], ["Au", "1g", 0, 0.5, 0.5]]}}, "values": {"formation_energy_eV_per_atom": -0.582, "energy_above_hull_meV_per_atom": 9, "cohesive_energy_eV_per_atom": 4.99, "band_gap_eV": 0.0, "states_at_fermi_level_per_eV_per_atom": 0.19, "unenhanced_sommerfeld_coefficient_mJ_per_K2_per_mol_of_atoms": 0.44, "density_g_per_cm3": 12.51, "volume_Å3_per_atom": 15.07, "magnetic_order": "none", "formation_energy_with_spin_orbit_eV_per_atom": -0.6, "band_gap_with_spin_orbit_eV": 0.0, "states_at_fermi_level_with_spin_orbit_per_eV_per_atom": 0.18, "dimensions_of_bonding": 3, "is_polar": false, "nearest_neighbours_Å": {"Pd–Au": 2.71, "Ti–Rh": 2.71}, "neighbours": {"Ti": "4 Rh at 2.71 Å, 4 Pd at 2.78 Å and 4 Au at 2.83 Å [cuboctahedron]", "Rh": "4 Ti at 2.71 Å, 4 Au at 2.78 Å and 4 Pd at 2.83 Å [cuboctahedron]", "Pd": "4 Au at 2.71 Å, 4 Ti at 2.78 Å and 4 Rh at 2.83 Å [cuboctahedron]", "Au": "4 Pd at 2.71 Å, 4 Rh at 2.78 Å and 4 Ti at 2.83 Å [cuboctahedron]"}, "shortest_distances_of_other_pairs_Å": {"Ti–Ti": 3.76, "Rh–Rh": 3.76, "Pd–Pd": 3.76, "Au–Au": 3.76}, "lowest_mixture_of_other_formulas": [{"formula": "TiPd3Au2", "space_group": "Cmmm", "share_of_atoms": 0.5, "formation_energy_eV_per_atom": -0.456, "structure_is_from": "Alexandria"}, {"formula": "Ti3Rh5", "space_group": "Pbam", "share_of_atoms": 0.333, "formation_energy_eV_per_atom": -0.838, "structure_is_from": "the Materials Project"}, {"formula": "TiRhAu2", "space_group": "P4/nmm", "share_of_atoms": 0.167, "formation_energy_eV_per_atom": -0.501, "structure_is_from": "Alexandria"}], "energy_above_that_mixture_meV_per_atom": 9}, "notes_on_the_results": {"notes": ["No lower state came from starting with parallel spins.", "Its electrons could fill whole bands, but these overlap the next by at least 1.50 eV."]}, "run_times": {"relaxation_and_ground_state": ["The learned potential PET-MAD, first guess at the structure, which DFT may not use (4 atoms): 11 s on 4 vCPUs (AMD EPYC).", "Our DFT code, r²SCAN single point, 4 runs (4 atoms): from 6 s (504 k-points, light settings) to 12 s (504 k-points, spin-polarised, light settings) on 4 vCPUs (AMD EPYC), summing to 35 s.", "Our DFT code, r²SCAN relaxation (4 atoms, 588 k-points, 7 steps): 15 s on 4 vCPUs (AMD EPYC).", "Our DFT code, r²SCAN relaxation (4 atoms, 3,432 k-points, 5 steps): 15 s on 16 vCPUs (AMD EPYC).", "Our DFT code, r²SCAN single point with band energies (4 atoms, 720 k-points, bands at 576 k-points): 15 s on 4 vCPUs (AMD EPYC).", "Our DFT code, r²SCAN single point with density of states (4 atoms, 2,662 k-points): 23 s on 4 vCPUs (AMD EPYC).", "Our DFT code, r²SCAN+SOC single point with density of states (4 atoms, 2,662 k-points): 23 s on 16 vCPUs (AMD EPYC).", "Together these used 17 vCPU-minutes."]}}